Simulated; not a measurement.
{"formula": "CuAlCr4S8", "space_group": "F-43m", "property": "phonon spectrum", "method": {"name": "harmonic phonons by finite displacements in r²SCAN", "program": "The DFT code for the forces and phonopy 4.13 for the interpolation, with our own scripts for the force constants and sums", "known_error": "In our tests of r²SCAN on magnetic insulators, mostly with a U, the highest optical frequency at Γ, without any longitudinal shift, was typically 1% from the measured one and at worst 35% (17 crystals), and the entropy, which lacks the spins' part, up to 22% too low (4)."}, "notes": ["The force constants are from frozen waves at 4 distinct wavevectors, on a superlattice that is at least 14 Å across.", "Its magnetic state has less symmetry than its space group, as has any distortion that comes with it, which can split modes, and where it makes two kinds of one named point, the softer is listed.", "The LO–TO splitting is from Born charges and ε∞ found by perturbation theory with PBEsol+U, on the crystal as relaxed in PBEsol+U, with a U of 2.8 eV on Cr, so the longitudinal modes and the highest frequency are less sure than the rest.", "The optical frequencies at Γ are without the shift of the longitudinal modes.", "The sums over the modes are given whether or not the crystal survives to each temperature, and leave out anharmonicity, thermal expansion and the spins' part.", "An instability between the calculated wavevectors could be missed, as could a weak one to a uniform strain.", "The Debye temperature is that of a Debye spectrum with the same mean frequency, and can lie far from the usual one, which rests on the sound waves.", "The dispersion's lines are in the reciprocal axes of the conventional cell, and run from Γ up to the wave that doubles the primitive cell. A point with * is interpolated, which is least sure for the lowest branches, and can make a real mode imaginary. At ζ = 0 the longitudinal modes have their shift for that direction. The moments make some equivalent directions unlike. Each line is only one of those, and its indices don't say which.", "The remaining notes are on the crystal's structure and ground state.", "r²SCAN can choose the wrong magnetic order, or give one to a crystal that really has none."], "caution": "The crystal's structure or ground state is in some doubt; see the notes after the results.", "structure": {"cell": {"a": 9.936}, "sites": [["Cu", "4a", 0, 0, 0], ["Al", "4c", 0.25, 0.25, 0.25], ["Cr", "16e", 0.6281, 0.6281, 0.6281], ["S", "16e", 0.3819, 0.3819, 0.3819], ["S", "16e", 0.8667, 0.8667, 0.8667]], "relaxed_in": "r²SCAN", "starting_structure": "a calculated one from the Materials Project"}, "values": {"has_imaginary_modes": false, "highest_frequency_cm-1": 450, "optical_frequencies_at_gamma_cm-1": [122, 122, 123, 140, 140, 141, 170, 170, 179, 201, 207, 239, 239, 239, 248, 248, 251, 252, 252, 292, 309, 309, 311, 312, 312, 312, 315, 316, 332, 332, 337, 369, 369, 373, 383, 396, 427, 428, 428], "highest_longitudinal_frequency_at_gamma_cm-1": 444, "frequencies_at_zone_boundary_cm-1": {"L": [79, 80, 107, 107, 121, 132, 132, 136, 166, 178, 180, 189, 193, 195, 204, 249, 252, 252, 258, 261, 268, 269, 277, 293, 294, 301, 305, 305, 318, 319, 326, 331, 333, 341, 356, 357, 357, 380, 403, 425, 426, 448], "X": [92, 97, 115, 118, 122, 140, 144, 145, 165, 176, 180, 185, 188, 213, 227, 229, 230, 233, 247, 257, 276, 277, 287, 292, 293, 302, 306, 311, 314, 317, 325, 333, 338, 346, 358, 360, 365, 370, 380, 422, 426, 450]}, "dispersion_cm-1": {"(ζ, 0, 0)": {"ζ = 0": [0, 0, 0, 122, 122, 123, 140, 140, 141, 170, 170, 179, 201, 207, 239, 239, 239, 248, 248, 251, 252, 252, 292, 309, 310, 311, 312, 312, 315, 315, 316, 333, 337, 342, 369, 369, 373, 383, 396, 427, 428, 444], "ζ = 1/2*": [58, 62, 98, 121, 123, 125, 139, 142, 151, 166, 172, 178, 196, 206, 240, 241, 243, 245, 253, 255, 258, 259, 285, 297, 299, 309, 309, 313, 316, 317, 322, 334, 337, 339, 362, 366, 368, 377, 394, 424, 427, 447], "ζ = 1": [92, 97, 115, 118, 122, 140, 144, 145, 165, 176, 180, 185, 188, 213, 227, 229, 230, 233, 247, 257, 276, 277, 287, 292, 293, 302, 306, 311, 314, 317, 325, 333, 338, 346, 358, 360, 365, 370, 380, 422, 426, 450]}, "(ζ, ζ, 0)": {"ζ = 0": [0, 0, 0, 122, 122, 123, 140, 140, 141, 170, 170, 179, 201, 207, 239, 239, 239, 248, 248, 251, 252, 252, 292, 309, 310, 311, 312, 312, 315, 315, 316, 333, 337, 342, 369, 369, 373, 383, 396, 427, 428, 444], "ζ = 1/2*": [73, 83, 112, 117, 121, 129, 137, 144, 156, 166, 166, 194, 195, 201, 220, 243, 247, 252, 255, 260, 260, 268, 280, 292, 300, 301, 307, 308, 318, 320, 324, 329, 335, 342, 355, 357, 366, 378, 397, 426, 426, 446], "ζ = 1": [92, 92, 116, 116, 121, 140, 140, 141, 161, 176, 176, 186, 187, 219, 228, 228, 238, 240, 246, 256, 278, 278, 287, 292, 292, 303, 307, 310, 311, 311, 329, 332, 332, 343, 356, 356, 365, 370, 381, 424, 424, 449]}, "(ζ, ζ, ζ)": {"ζ = 0": [0, 0, 0, 122, 122, 123, 140, 140, 141, 170, 170, 179, 201, 207, 239, 239, 239, 248, 248, 251, 252, 252, 292, 309, 310, 311, 312, 312, 315, 315, 316, 333, 335, 344, 369, 369, 373, 383, 396, 428, 428, 444], "ζ = 1/4*": [47, 49, 93, 119, 119, 127, 136, 139, 142, 168, 173, 182, 198, 203, 235, 245, 247, 248, 250, 252, 261, 263, 284, 299, 300, 306, 309, 310, 318, 319, 320, 331, 334, 342, 363, 364, 366, 381, 400, 427, 427, 446], "ζ = 1/2": [79, 80, 107, 107, 121, 132, 132, 136, 166, 178, 180, 189, 193, 195, 204, 249, 252, 252, 258, 261, 268, 269, 277, 293, 294, 301, 305, 305, 318, 319, 326, 331, 333, 341, 356, 357, 357, 380, 403, 425, 426, 448]}}, "density_of_states": {"bin_width_cm-1": 25, "percent_of_modes": [0, 0, 1, 3, 7, 8, 5, 7, 4, 7, 10, 7, 14, 8, 8, 4, 2, 6, 0]}, "mean_frequency_cm-1": 260, "mean_frequency_by_element_cm-1": {"Cu": 129, "Al": 321, "Cr": 236, "S": 280}, "debye_temperature_of_the_mean_frequency_K": 498, "widest_gap_cm-1": 19, "branch_groups": [{"branches": 39, "range_cm-1": [0, 403], "kinetic_energy_percent": {"S": 58, "Cr": 31}}, {"branches": 2, "range_cm-1": [422, 429], "kinetic_energy_percent": {"Al": 51, "S": 49}}, {"branches": 1, "range_cm-1": [444, 450], "kinetic_energy_percent": {"S": 52, "Al": 46}}], "zero_point_energy_meV_per_atom": 48.3, "vibrational_free_energy_meV_per_atom": {"50 K": 48, "100 K": 47, "200 K": 36, "298 K": 16, "600 K": -85, "1000 K": -276}, "vibrational_entropy_J_per_K_mol_atoms": {"50 K": 1.1, "100 K": 5.3, "200 K": 15.3, "298 K": 23.3, "600 K": 39.5, "1000 K": 51.9}, "isochoric_heat_capacity_J_per_K_mol_atoms": {"50 K": 2.9, "100 K": 9.9, "200 K": 18.5, "298 K": 21.6, "600 K": 24.1, "1000 K": 24.6}, "isochoric_specific_heat_at_298_K_J_per_g_K": 0.546, "mean_on_site_force_constant_N_per_m": {"Cu": 71, "Al": 186, "Cr": 196, "S": 162}, "rms_displacement_along_one_axis_at_298_K_Å": {"Cu": 0.096, "Al": 0.078, "Cr": 0.073, "S": 0.077}, "rms_displacement_along_one_axis_at_0_K_Å": {"Cu": 0.048, "Al": 0.049, "Cr": 0.041, "S": 0.047}}, "ground_state": {"method": "r²SCAN", "program": "dft", "energy_above_hull_meV_per_atom": 0, "magnetic_order": "antiferromagnetic"}, "notes_on_the_results": {"notes": ["The zone's boundary is listed only where a wave doubles the cell. The softest mode there has 40% of its kinetic energy on S, 39% on Cr and 20% on Cu, and moves the atoms mostly across the wavevector. Cu moves furthest.", "The forces are those of its calculated antiferromagnetic order at 0 K.", "The remaining notes are on the crystal's structure and ground state.", "Without a U, the gap in r²SCAN of a compound with moments on an open d shell can be several times too narrow."]}, "run_times": {"this_property": ["r²SCAN single point, 60 runs (spin-polarised): from 33 s (28 atoms, 64 k-points) to 2.5 min (56 atoms, 32 k-points) on 16 vCPUs (AMD EPYC), summing to 96 min.", "PBEsol+U single point (28 atoms, 36 k-points, spin-polarised): 36 s on 4 vCPUs (AMD EPYC).", "PBEsol+U single point (28 atoms, 96 k-points, spin-polarised): 22 s on 16 vCPUs (AMD EPYC).", "PBEsol+U relaxation (28 atoms, 36 k-points, spin-polarised, 5 steps): 15 s on 16 vCPUs (AMD EPYC).", "PBEsol+U single point with band energies, 4 runs (28 atoms, 96 k-points, spin-polarised): from 21 s (bands at 6 k-points) to 44 s (bands at 34 k-points) on 16 vCPUs (AMD EPYC), summing to 2.1 min.", "PBEsol+U DFPT permittivity and Born charges with their ground state (28 atoms, 64 k-points, further k-points of its own for the field's response, spin-polarised): 2.4 min on 16 vCPUs (AMD EPYC).", "phonopy, phonon spectrum and thermal properties from given force constants (14 atoms): 10 s on 4 vCPUs (Intel Xeon).", "phonopy, phonon density of states from given force constants (14 atoms): 4 s on 4 vCPUs (Intel Xeon).", "phonopy, phonon dispersion from given force constants (14 atoms): 2 s on 4 vCPUs (Intel Xeon).", "Together these used 27 vCPU-hours."]}}